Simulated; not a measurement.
{"formula": "CaPdP2O7", "space_group": "Imma", "property": "band gap", "method": {"name": "HSE06, without phonons or spin–orbit coupling, but for the values that name the coupling", "program": "dft", "known_error": "We have no test on such crystals, and in our tests on nine compounds of Pd, Pt or Ir without moments, none an oxide, fluoride or chloride, HSE06 missed the measured gap by 0.3 eV on average, either way."}, "notes": ["Coordinates of k are in the reciprocal axes of the conventional cell."], "structure": {"cell": {"a": 5.873, "b": 12.964, "c": 7.26}, "sites": [["Ca", "4a", 0, 0, 0], ["Pd", "4c", 0.25, 0.25, 0.25], ["P", "8h", 0, 0.1398, 0.5616], ["O", "4e", 0, 0.25, 0.6632], ["O", "8h", 0, 0.0574, 0.703], ["O", "16j", 0.2192, 0.1374, 0.4434]], "relaxed_in": "r²SCAN", "starting_structure": "a calculated one from the Materials Project"}, "values": {"band_gap_eV": 2.37, "gap_type": "indirect, but nearly direct", "valence_top_at": "zone-boundary point k = (0, 1, 0)", "conduction_bottom_at": "zone-boundary point k = (0, 0.5, 0.5)", "least_direct_gap_eV": 2.39, "least_direct_gap_at": "zone-boundary point k = (0, 0.5, 0.5)", "band_gap_with_spin_orbit_eV": 2.37}, "ground_state": {"method": "r²SCAN", "program": "dft", "energy_above_hull_meV_per_atom": 0, "band_gap_eV": 0.76, "magnetic_order": "none"}, "notes_on_the_results": {"notes": ["Spin–orbit coupling doesn't change the gap in r²SCAN on this structure, and so is taken not to change HSE06's.", "The remaining notes are on the crystal's structure and ground state.", "The crystal's relaxation began in space group Pnma with 44 atoms in the primitive cell, and ended within 0.03 Å of the higher symmetry of space group Imma."]}, "run_times": {"this_property": ["HSE06 single point with band energies (22 atoms, 75 k-points, bands at 5 k-points): 35 s on 16 vCPUs (AMD EPYC).", "r²SCAN+SOC single point with band energies (22 atoms, 72 k-points, with a search for the band edges over many further k-points): 13 s on 16 vCPUs (AMD EPYC).", "Together these used 13 vCPU-minutes.", "Of these, the runs added for a study of the band edges with spin–orbit coupling (methods run: r²SCAN+SOC) used 3.5 vCPU-minutes.", "A calculation may also rest on runs that weren't added for it."]}}